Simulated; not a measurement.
{"series": "A molecule breaks one of a surface atom's bonds (the proton's relay: none; the surface: Ge(111), with one H on each top Ge atom; the site: 1; the bond: to *Ge (a back bond); the atom's end groups: I; the atom's bonds to the solid: 3)", "what_changes": "the etchant", "about": "These values are gathered from the members' own records, and the series may have further members that aren't given here. A pair of members is compared in the methods that have both. The methods disagree on it if two put it in opposite orders, each by more than any stated margin, and it's otherwise too close to tell if one is within that margin. Signs are counted likewise. A percentage is null where the mean size is within the margin. Agreement between methods doesn't show that they're right.", "quantities": [{"quantity": "the adsorption energy, in eV", "methods_and_checks": [{"for": ["HI"], "about": "Plane-wave PAW DFT on slabs in the DFT code, with no zero-point terms. A learned potential proposed the structures, r²SCAN+rVV10 converged them, and any other method is a single point on those. Where 17 saddles from the same search were set against experiments, mostly for small molecules on silicon and metals, r²SCAN+rVV10's energy from the gas was off by 0.38 eV on average (70% of their mean size), and too low in 16. Against seven measured activation energies of eliminations from silanes, halodisilanes and germanes in the gas, r²SCAN+rVV10 with zero-point terms was off by 0.18 eV on average (8%), and missed our mark on the changes between like reactions (0.28 eV off, or about 100% of their mean size). On those molecules ωB97M-V (7%) and CCSD(T) (5%) met our marks. The highest step of one atom's removal didn't predict the measured activation energies of eight whole etches of Si and SiO₂, and missed our mark. Three of those, all by halogens or their atoms, had a stage for which no path to a stable product was found, and the other five were off by 0.8 eV on average (about 80%). RPBE has no dispersion term, so can put a state that dispersion binds, as it does a large adsorbed molecule, far too high. The methods' agreement is therefore also counted without it."}, {"for": ["I₂"], "about": "Plane-wave PAW DFT on slabs in the DFT code, with no zero-point terms. A learned potential proposed the structures, r²SCAN+rVV10 converged them, and any other method is a single point on those. Where 17 saddles from the same search were set against experiments, mostly for small molecules on silicon and metals, r²SCAN+rVV10's energy from the gas was off by 0.38 eV on average (70% of their mean size), and too low in 16. Against seven measured activation energies of eliminations from silanes, halodisilanes and germanes in the gas, r²SCAN+rVV10 with zero-point terms was off by 0.18 eV on average (8%), and missed our mark on the changes between like reactions (0.28 eV off, or about 100% of their mean size). On those molecules ωB97M-V (7%) and CCSD(T) (5%) met our marks. The highest step of one atom's removal didn't predict the measured activation energies of eight whole etches of Si and SiO₂, and missed our mark. Three of those, all by halogens or their atoms, had a stage for which no path to a stable product was found, and the other five were off by 0.8 eV on average (about 80%). RPBE has no dispersion term, so can put a state that dispersion binds, as it does a large adsorbed molecule, far too high. The methods' agreement is therefore also counted without it. A value “on a cluster” is a hybrid's on the slab, corrected to the named method on a cluster that is cut from it, and so isn't independent of that hybrid's."}], "members": [{"member": "HI", "note": "Its own record lists a doubt.", "r²SCAN+rVV10": -0.23, "HSE06-D3(BJ)": -0.34, "rev-vdW-DF2": -0.22, "RPBE": 0.05}, {"member": "I₂", "note": "Its own record lists a doubt. In its product one of the etchant's halogens bridges two atoms.", "r²SCAN+rVV10": -0.43, "HSE06-D3(BJ)": -0.58, "rev-vdW-DF2": -0.44, "RPBE": 0.04, "ωB97M-V on a cluster": -0.36}], "agreement": {"margin": 0.03, "all methods but RPBE and ωB97M-V on a cluster": {"on_each_member's_sign": {"agree": 2, "disagree": 0}, "on_each_pair's_order": {"agree": 1, "disagree": 0}}, "all methods": {"on_each_member's_sign": {"agree": 0, "disagree": 2}, "on_each_pair's_order": {"agree": 0, "disagree": 0, "too_close_to_tell": 1}}, "HSE06-D3(BJ) against r²SCAN+rVV10": {"on_each_member's_sign": {"agree": 2, "disagree": 0}, "on_each_pair's_order": {"agree": 1, "disagree": 0}, "mean_difference": -0.13, "mean_absolute_difference_as_percent_of_the_mean_size": 39.4, "mean_absolute_difference_in_changes_between_members_as_percent_of_their_mean_size": 20.0}, "rev-vdW-DF2 against r²SCAN+rVV10": {"on_each_member's_sign": {"agree": 2, "disagree": 0}, "on_each_pair's_order": {"agree": 1, "disagree": 0}, "mean_difference": 0.0, "mean_absolute_difference_as_percent_of_the_mean_size": 3.0, "mean_absolute_difference_in_changes_between_members_as_percent_of_their_mean_size": 10.0}, "RPBE against r²SCAN+rVV10": {"on_each_member's_sign": {"agree": 0, "disagree": 2}, "on_each_pair's_order": {"agree": 0, "disagree": 0, "too_close_to_tell": 1}, "mean_difference": 0.375, "mean_absolute_difference_as_percent_of_the_mean_size": 113.6, "mean_absolute_difference_in_changes_between_members_as_percent_of_their_mean_size": 95.0}}}]}